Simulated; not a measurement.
{"formula": "CoTiO3", "space_group": "R-3", "property": "the band gap in LAK, TASK, mTASK or HLE17, semilocal stand-ins for a hybrid", "method": {"name": "a meta-GGA made for gaps, starting from the crystal as relaxed in r²SCAN+U (U = 2.3 eV on Co and 1.4 eV on Ti)", "program": "VASP 6.6.1", "settings": {"functional": "TASK"}, "run_in": "TASK", "in_general": "Each meta-GGA is self-consistent on the ground state's structure and magnetic order, without spin–orbit coupling. Against measured gaps, our mean signed errors for s–p semiconductors and for insulators over 4.5 eV were: TASK +0.1 and −0.5 eV, mTASK +0.4 and +0.5, LAK −0.2 and −2.4, HLE17 −0.3 and −1.7, and r²SCAN −0.6 and −2.5. All were low for oxides with empty d shells, and TASK averaged −0.7 in oxides and fluorides. VASP gives the levels, and our own scripts find the band edges. Any check in GPAW calls Libxc through a wrapper of our own for LAK and HLE17, and makes some of its PAW files afresh."}, "values": {"band_gap_in_TASK_in_eV": 1.03, "excess_of_the_least_direct_gap_over_the_band_gap_in_TASK_in_eV": 0.07}, "structure": {"cell": {"a": 5.08, "c": 13.897}, "sites": [["Co", "6c", 0, 0, 0.1432], ["Ti", "6c", 0, 0, 0.3546], ["O", "18f", 0.0183, 0.3719, 0.9208]], "relaxed_in": "r²SCAN+U (U = 2.3 eV on Co and 1.4 eV on Ti)", "starting_structure": "a measured one from the Crystallography Open Database"}, "notes_on_the_results": {"notes": ["Band gap in TASK, by VASP, on the structure and in the magnetic order that r²SCAN+U gave: 1.03 eV, indirect. The least direct gap is 1.10 eV. That is in the zone of the magnetic cell, which is twice as large as the crystal's primitive cell and folds its bands. It has no U, but was started by a run in r²SCAN with one, in the ground state's filling of the d orbitals, and kept that filling.", "Band gap in r²SCAN+U itself, by our DFT code in the ground state: 2.88 eV, indirect.", "Moments within atomic spheres in TASK: Co 2.64 μB (r²SCAN+U has 2.59)."]}, "run_times": {"this_calculation": ["VASP, TASK ground state and band-edge search, including its r²SCAN+U start (20 atoms, 49 k-points, spin-polarised): 25 min on 16 vCPUs (AMD EPYC)."]}}